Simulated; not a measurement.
{"formula": "CeMgSbN", "space_group": "P4/nmm", "property": "orbital make-up of the electronic states", "method": {"name": "r²SCAN, with Löwdin's projections of the states", "program": "our DFT code", "known_error": "In our tests on 61 crystals, our DFT code and VASP agreed within 0.05 eV on a centre and 1 point on a share nine times in ten, but another choice of orbitals often changes a share by 10 to 60% of itself, and typically moves a centre by 0.1 eV, or by 0.3 for an early metal's d and 0.7 for a metal's p."}, "notes": ["Our DFT code projects the states on free atoms' orbitals, made orthogonal by Löwdin's method, and our own script averages over energy, so counts and shares are approximate.", "A shell's centre is the mean energy of the middle 80% of its filled states, over all its element's atoms, and its marks are the means around their 10% and 90% points. Its count includes its share of the bonds, so a formally empty shell has one too.", "What a shell has below the lowest energy that is counted, as in the 2s bands of N, O and F, is left out, so its count can be short.", "Energies are from the valence-band top, and states are counted down to −12 eV, or −17 for Sb 5s. A shell may have gaps between its marks, so its centre is a mean and needn't be a level. Weight in a distant band can pull a mark far out, and the centre too.", "The shares of the highest filled and the lowest empty state are means over any states that are degenerate with them. Those within 0.3 eV can differ, since a flatter band nearby can outweigh that state.", "The rest of the states lies in shells that aren't named, such as most elements' outer s, or in no orbital, as between the atoms. Most metals' empty p shells aren't projected on, so their neighbours' counts and shares take in part of that weight.", "The d shell of Ce is wide enough to take in part of the neighbours' states, so its weight in the filled states can be too high.", "These states are calculated without spin–orbit coupling, which would split Ce 4f and Sb 5p, and could mix or swap the make-up of the band edges.", "The remaining notes are on the crystal's structure and ground state.", "The ground state's two gaps alone don't show whether spin–orbit coupling has inverted the bands.", "With spin–orbit coupling a gap in r²SCAN is usually too narrow, unless the bands are inverted, so it needn't be nearer the real one than the gap without."], "caution": "The crystal's structure or ground state is in some doubt; see the notes after the results.", "structure": {"origin_choice": 2, "cell": {"a": 4.228, "c": 9.62}, "sites": [["Ce", "2c", 0.25, 0.25, 0.3962], ["Mg", "2a", 0.75, 0.25, 0], ["Sb", "2c", 0.25, 0.25, 0.805], ["N", "2b", 0.75, 0.25, 0.5]], "relaxed_in": "r²SCAN", "starting_structure": "a calculated one, made by putting other elements into a structure from the Materials Project or the Crystallography Open Database and relaxing it with the learned potential PET-OMat"}, "values": {"filled_shells": {"Ce 5d": {"electrons_per_atom": 1.8, "centre_eV": -3.03, "lower_mark_eV": -6.0, "upper_mark_eV": -1.8}, "Ce 4f": {"electrons_per_atom": 1.0, "centre_eV": -1.68, "lower_mark_eV": -3.0, "upper_mark_eV": -0.6}, "Sb 5s": {"electrons_per_atom": 1.7, "centre_eV": -9.14, "lower_mark_eV": -9.8, "upper_mark_eV": -5.9}, "Sb 5p": {"electrons_per_atom": 4.4, "centre_eV": -2.18, "lower_mark_eV": -4.1, "upper_mark_eV": -0.7}, "N 2p": {"electrons_per_atom": 3.7, "centre_eV": -2.57, "lower_mark_eV": -3.6, "upper_mark_eV": -1.4}}, "shares_within_0.3_eV_of_the_valence_band_top_percent": {"Sb 5p": 65, "Ce 4f": 24, "N 2p": 4, "Ce 5d": 3, "the rest": 3}, "shares_within_0.3_eV_of_the_conduction_band_bottom_percent": {"Ce 4f": 96, "Ce 5d": 1, "Sb 5p": 1, "the rest": 1}, "shares_of_the_highest_filled_state_percent": {"Sb 5p": 62, "Ce 4f": 27, "N 2p": 5, "Ce 5d": 3, "the rest": 3}, "shares_of_the_lowest_empty_state_percent": {"Ce 4f": 98, "Ce 5d": 2}}, "ground_state": {"method": "r²SCAN", "program": "our DFT code", "energy_above_hull_meV_per_atom": 46, "magnetic_order": "none"}, "notes_on_the_results": {"notes": ["The remaining notes are on the crystal's structure and ground state.", "In r²SCAN, a gap as narrow as this crystal's is often half the real one, or less."]}, "run_times": {"this_property": ["Our DFT code, r²SCAN single point with density of states (8 atoms, 147 k-points, 1,014-point k-mesh for the density of states): 16 s on 16 vCPUs (Intel Xeon)."]}}